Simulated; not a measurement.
{"formula": "Rb3Pu(PO4)2", "space_group": "C2/m", "property": "relaxed structure and formation energy", "method": {"name": "r²SCAN", "program": "dft", "known_error": "On compounds of Pa to Cm in our tests, with or without rVV10, it missed over 50 measured formation enthalpies by 0.07 to 0.08 eV per atom and 147 volumes by 2.2% on average."}, "notes": ["A learned potential took the relaxation's first steps, and DFT finished it. No distortion of lower symmetry was looked for, except any that an order of spins or orbitals brings, so the crystal may be unstable against one.", "The values with spin–orbit coupling rest on a further run, with no atom moved and the spins started along c. All the others leave it out. With Pa to Cm we haven't tested the coupling's effect on the formation energy against measurement, and it can differ much between functionals and between programs.", "The hull is built from a list of measured and predicted phases of these elements, in the same method. Most of those were relaxed by a learned potential and then loosely by DFT, which in a few left the potential's cell as it was.", "In our tests the cohesive energies of Th to Cm missed by up to 1 eV per atom.", "The density takes Pu's mass number as 244.", "A label such as Rb1 counts that element's sites, in the structure's order.", "A partly filled 5f shell has several states in r²SCAN, and a calculation can end in one that is up to 0.1 eV per atom above the lowest, with another gap and another ranking of the magnetic orders. An order of the 5f electrons can distort a crystal far more here than it really does: in our tests it strained a cubic one by 3.5%.", "The moments on plutonium are the spins alone, without the orbital moment, which opposes the spin and is usually as large or larger. The real moments on plutonium, and their order, may be quite different, or they may vanish. With five 5f electrons plutonium's real moment is about 1 μB at most, and with six it is zero, so a larger spin here doesn't mean a larger real moment.", "Plutonium has no stable isotope, so this crystal is radioactive.", "With spin–orbit coupling a gap in r²SCAN is usually too narrow, so it needn't be nearer the real one than the gap without.", "r²SCAN can choose the wrong magnetic order, or give one to a crystal that really has none."], "caution": "Some of these results are doubtful; see the notes after them.", "structure": {"cell": {"a": 9.985, "b": 5.747, "c": 8.229, "beta": 91.15}, "sites": [["Rb", "2a", 0, 0, 0], ["Rb", "4i", 0.3138, 0, 0.2376], ["Pu", "2c", 0, 0, 0.5], ["P", "4i", 0.3454, 0, 0.7259], ["O", "4i", 0.2194, 0, 0.6126], ["O", "4i", 0.3045, 0, 0.9025], ["O", "8j", 0.0685, 0.2806, 0.3107]], "relaxed_in": "r²SCAN", "before_relaxation": {"source": "a calculated one from the Alexandria database", "space_group": "P-3m1", "cell": {"a": 5.867, "c": 8.243}, "sites": [["Rb", "1a", 0, 0, 0], ["Rb", "2d", "1/3", "2/3", 0.2499], ["Pu", "1b", 0, 0, 0.5], ["P", "2d", "1/3", "2/3", 0.732], ["O", "2d", "1/3", "2/3", 0.9171], ["O", "6i", 0.1883, 0.8117, 0.6657]]}}, "values": {"formation_energy_eV_per_atom": -2.695, "energy_above_hull_meV_per_atom": 0, "cohesive_energy_eV_per_atom": 5.19, "band_gap_eV": 1.25, "gap_is_direct": true, "least_direct_gap_eV": 1.25, "density_g_per_cm3": 4.86, "volume_Å3_per_atom": 16.86, "magnetic_order": "ferromagnetic", "kind_of_order_is_decided_in_this_method": false, "net_moment_μB_per_formula_unit": 5.0, "formation_energy_with_spin_orbit_eV_per_atom": -2.687, "band_gap_with_spin_orbit_eV": 1.09, "dimensions_of_bonding": 3, "is_polar": false, "nearest_neighbours_Å": {"P–O": 1.52, "Pu–O": 2.35, "Rb–O": 2.76}, "neighbours": {"Rb1": "10 O (4 at 3.09, 2 at 3.16 and 4 at 3.56 Å) [2 more O at 3.90 Å]", "Rb2": "10 O at 2.76 to 3.31 Å", "Pu": "6 O (4 at 2.35 and 2 at 2.36 Å) [PuO₆ octahedron, angles 87 to 93°]", "P": "4 O (1 at 1.52, 1 at 1.55 and 2 at 1.56 Å)", "O1 and O3": "1 P at 1.55 to 1.56 Å, 1 Pu at 2.35 to 2.36 Å and 3 Rb at 2.89 to 3.24 Å", "O2": "1 P at 1.52 Å and 6 Rb (1 at 2.76 and 5 at 3.16 to 3.56 Å)"}, "shortest_distances_of_other_pairs_Å": {"Rb–P": 3.3, "Rb–Rb": 3.66, "Rb–Pu": 3.84}, "lowest_mixture_of_other_formulas": [{"formula": "Rb3PO4", "space_group": "Pnma", "share_of_atoms": 0.571, "formation_energy_eV_per_atom": -2.357, "structure_is_from": "the Materials Project"}, {"formula": "PuPO4", "space_group": "P2_1/c", "share_of_atoms": 0.429, "formation_energy_eV_per_atom": -3.099, "structure_is_from": "the Materials Project"}], "energy_above_that_mixture_meV_per_atom": -21}, "notes_on_the_results": {"notes": ["The lowest orders that were compared lie within 1 meV per magnetic atom of each other, so in this method the crystal would order only below about 10 K, if at all, unless other pairs of spins couple more strongly.", "The crystal's relaxation moved far from the starting structure.", "The crystal's relaxation began in space group P-3m1 with 14 atoms in the primitive cell, and didn't keep that symmetry.", "Through its 6 O, Pu shares corners with 6 P. Through its 4 O, P shares corners with 3 Pu. That count leaves out Rb.", "The formation energy is relative to bcc Rb, distorted δ-Pu (not its usual form, antiferromagnetic in r²SCAN, unlike the real metal), black P (measured enthalpies usually start from red P or else from white P, which lies higher) and O₂ molecules.", "No other structure of this formula was found to lie lower.", "The magnetic order is undecided, since the lowest states are too close to rank with confidence.", "The starting structure's symmetry leaves electrons in a partly filled degenerate level, so strains that split it were tried too, and led to this state.", "Spin–orbit coupling, which the search of orders leaves out, splits an f shell's levels by itself, so the real crystal may gain nothing by distorting.", "The band gap is direct, at the zone-boundary point k = (0.5, 0.5, −0.5). Both edges of the gap belong to the majority spin. The valence bands are as high at a point near k = (0, 0.32, 0), to within 0.01 eV. r²SCAN puts the filled 5f levels of plutonium too high and the empty ones too low, so the real gap may be much wider than r²SCAN's, as it was by 1.5 to 2 eV in our tests of three dioxides. Here k is in the reciprocal axes of the conventional cell."]}, "run_times": {"relaxation_and_ground_state": ["The learned potential PET-OMat, first guess at the structure, which DFT may not use (14 atoms): 8 s on 4 vCPUs (Intel Xeon).", "r²SCAN single point, 10 runs (14 atoms, spin-polarised): from 25 s (48 k-points) to 73 s (72 k-points, light settings) on 4 vCPUs (Intel Xeon), summing to 6.9 min.", "r²SCAN single point, 11 runs (spin-polarised): from 12 s (28 atoms, 50 k-points, light settings) to 1.7 min (28 atoms, 98 k-points) on 16 vCPUs (Intel Xeon), summing to 7.3 min.", "r²SCAN relaxation, 3 runs (spin-polarised): from 1.9 min (14 atoms, 48 k-points, 21 steps) to 4.9 min (28 atoms, 24 k-points, 12 steps) on 16 vCPUs, summing to 8.9 min.", "r²SCAN single point with band energies, 2 runs (14 atoms, 180 k-points, spin-polarised): 52 s (bands at 32 k-points) and 63 s (bands at 90 k-points) on 16 vCPUs (Intel Xeon).", "r²SCAN single point with band energies (14 atoms, 24 k-points, bands at 13 k-points, spin-polarised): 43 s on 4 vCPUs (Intel Xeon).", "r²SCAN+SOC single point with band energies, 2 runs (14 atoms, 24 k-points): 63 s (bands at 13 k-points) and 2.6 min (with a search for the band edges over many further k-points) on 16 vCPUs.", "Together these used 6.3 vCPU-hours."]}}